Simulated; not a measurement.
{"formula": "SrCa2Pd", "space_group": "Cmcm", "property": "Bader charges", "method": {"name": "r²SCAN, with Bader's analysis of the density", "program": "our DFT code", "known_error": "In our tests on over 100 crystals, our DFT code's and VASP's mean charges of an element differed by 0.01 e in the median, and by about 0.3 e at most, in perchlorates, where our DFT code's match a calculation with all the electrons."}, "notes": ["A Bader charge is not an oxidation state: in a salt it's usually smaller, and in an alloy it also counts how the atoms share the space.", "Our own script averages the atoms' charges, and gives any maximum of the density on a bond between two like atoms of a non-metal or metalloid to those atoms.", "Electrons between the atoms, as in an electride, count as an atom's unless the density has a maximum there."], "structure": {"cell": {"a": 4.197, "b": 13.276, "c": 9.77}, "sites": [["Sr", "4c", 0, 0.076, 0.25], ["Ca", "8f", 0, 0.3475, 0.0691], ["Pd", "4c", 0, 0.752, 0.25]], "relaxed_in": "r²SCAN", "starting_structure": "a calculated one from the Alexandria database"}, "values": {"mean_charges_e": {"Sr": 1.05, "Ca": 0.82, "Pd": -2.69}, "mean_basin_volumes_Å3": {"Sr": 27.9, "Ca": 27.2, "Pd": 53.8}}, "ground_state": {"method": "r²SCAN", "program": "our DFT code", "energy_above_hull_meV_per_atom": 21, "magnetic_order": "none"}, "run_times": {"this_property": ["Our DFT code, r²SCAN single point with Bader charges (8 atoms, 400 k-points): 31 s on 4 vCPUs (AMD EPYC)."]}}